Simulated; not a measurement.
{"formula": "K2PbCr2O8", "space_group": "R-3m", "property": "phonon spectrum", "method": {"name": "harmonic phonons by finite displacements in r²SCAN", "program": "Our DFT code for the forces and phonopy 4.13 for the interpolation, with our own scripts for the force constants and sums", "known_error": "In our tests of r²SCAN, 11 of 136 crystals with a measured structure had an imaginary mode, and in 7 crystals whose lowest mode was at 20i to 73i cm⁻¹, VASP's lay within 9 cm⁻¹ of it."}, "notes": ["The force constants are from frozen waves at 4 distinct wavevectors, on a superlattice that is at least 11 Å across.", "The LO–TO splitting is from Born charges and ε∞ found by perturbation theory in our DFT code with r²SCAN.", "The optical frequencies at Γ are without the shift of the longitudinal modes.", "The zone's boundary is listed only where a wave doubles the cell.", "The dispersion's lines are in the reciprocal axes of the conventional cell, and run from Γ up to the wave that doubles the primitive cell. A point with * is interpolated, which is least sure for the lowest branches, and can make a real mode imaginary. At ζ = 0 the longitudinal modes have their shift for that direction. A mode with * that lies below the lowest calculated one may be the interpolation's own error.", "A negative frequency is an imaginary one.", "Wavevectors q are in the reciprocal axes of the conventional cell.", "The vibrations are calculated without spin–orbit coupling, which can shift them with such heavy atoms.", "The remaining notes are on the crystal's structure and ground state.", "In a chromate or an alkali metal's vanadate, the gap in r²SCAN can be too wide, as four were by 15 to 23% in our tests.", "With spin–orbit coupling a gap in r²SCAN is usually too narrow, so it needn't be nearer the real one than the gap without."], "caution": "Some of these results are doubtful; see the notes after them.", "structure": {"cell": {"a": 5.693, "c": 20.885}, "sites": [["K", "6c", 0, 0, 0.1983], ["Pb", "3a", 0, 0, 0], ["Cr", "6c", 0, 0, 0.4006], ["O", "6c", 0, 0, 0.3231], ["O", "18h", 0.1584, 0.8416, 0.5739]], "relaxed_in": "r²SCAN", "starting_structure": "a calculated one from the Materials Cloud three-dimensional crystals database, as copied in the data set Massive Atomic Diversity"}, "values": {"has_imaginary_modes": true, "most_imaginary_frequency_cm-1": -47, "most_imaginary_at": "q = (1/2, 0, 1/2)", "highest_frequency_cm-1": 994, "optical_frequencies_at_gamma_cm-1": [-31, -31, 82, 95, 95, 100, 100, 103, 107, 116, 116, 121, 121, 130, 133, 133, 180, 181, 355, 355, 356, 356, 387, 388, 388, 409, 409, 419, 877, 877, 885, 885, 893, 907, 965, 967], "highest_longitudinal_frequency_at_gamma_cm-1": 994, "frequencies_at_zone_boundary_cm-1": {"q = (1/2, 0, 1/2)": [-47, -43, 40, 60, 67, 73, 86, 88, 93, 103, 112, 113, 122, 123, 135, 142, 149, 170, 174, 175, 182, 338, 344, 354, 372, 382, 396, 400, 403, 403, 412, 873, 890, 892, 894, 907, 952, 966, 975], "q = (0, 1/2, 1)": [-41, -38, 40, 65, 70, 71, 90, 92, 93, 94, 107, 115, 119, 125, 136, 138, 155, 167, 172, 174, 185, 343, 349, 352, 368, 382, 383, 396, 402, 403, 416, 879, 883, 894, 895, 920, 943, 968, 973], "q = (0, 0, 3/2)": [-41, -41, 41, 41, 64, 67, 67, 100, 102, 102, 110, 119, 119, 122, 126, 126, 131, 131, 148, 181, 189, 352, 352, 360, 360, 389, 389, 407, 409, 409, 417, 872, 872, 890, 890, 900, 908, 967, 994]}, "dispersion_cm-1": {"(ζ, 0, 0)": {"ζ = 0": [-31, -28, 0, 0, 0, 82, 95, 96, 100, 100, 103, 107, 116, 121, 121, 130, 133, 133, 180, 181, 192, 355, 355, 356, 359, 387, 388, 388, 409, 409, 419, 877, 885, 885, 893, 907, 965, 966, 967], "ζ = 1/2*": [-46, -42, 40, 61, 69, 72, 88, 89, 93, 102, 110, 115, 121, 123, 135, 139, 150, 170, 173, 175, 183, 339, 346, 353, 371, 382, 392, 399, 403, 405, 412, 874, 888, 893, 895, 909, 953, 963, 975], "ζ = 3/4*": [-42, 22, 36, 38, 47, 79, 81, 92, 96, 105, 110, 120, 122, 125, 126, 135, 148, 149, 162, 171, 192, 347, 351, 357, 358, 385, 395, 401, 406, 406, 412, 872, 888, 890, 901, 905, 929, 964, 985], "ζ = 3/2": [-41, -38, 40, 65, 70, 71, 90, 92, 93, 94, 107, 115, 119, 125, 136, 138, 155, 167, 172, 174, 185, 343, 349, 352, 368, 382, 383, 396, 402, 403, 416, 879, 883, 894, 895, 920, 943, 968, 973]}, "(ζ, ζ, 0)": {"ζ = 0": [-31, -28, 0, 0, 0, 82, 95, 96, 100, 100, 103, 107, 116, 121, 121, 130, 133, 133, 180, 181, 192, 355, 355, 356, 359, 387, 388, 388, 409, 409, 419, 877, 885, 885, 893, 907, 965, 966, 967], "ζ = 1/3*": [-50, -12, 9, 76, 78, 79, 85, 88, 98, 104, 105, 123, 126, 134, 135, 140, 151, 160, 167, 173, 176, 342, 352, 354, 368, 386, 388, 394, 398, 407, 411, 877, 878, 900, 901, 912, 950, 964, 970], "ζ = 1/2": [-41, -38, 40, 65, 70, 71, 90, 92, 93, 94, 107, 115, 119, 125, 136, 138, 155, 167, 172, 174, 185, 343, 349, 352, 368, 382, 383, 396, 402, 403, 416, 879, 883, 894, 895, 920, 943, 968, 973]}, "(0, 0, ζ)": {"ζ = 0": [-31, -31, 0, 0, 0, 95, 95, 100, 100, 101, 103, 107, 116, 116, 121, 121, 130, 133, 133, 181, 227, 355, 355, 356, 356, 388, 388, 399, 409, 409, 419, 877, 877, 885, 885, 899, 907, 967, 994], "ζ = 3/4*": [-36, -36, 25, 25, 48, 80, 80, 101, 103, 104, 104, 109, 117, 117, 123, 123, 132, 132, 146, 173, 214, 352, 352, 359, 359, 388, 388, 403, 409, 409, 418, 874, 874, 888, 888, 899, 907, 967, 994], "ζ = 3/2": [-41, -41, 41, 41, 64, 67, 67, 100, 102, 102, 110, 119, 119, 122, 126, 126, 131, 131, 148, 181, 189, 352, 352, 360, 360, 389, 389, 407, 409, 409, 417, 872, 872, 890, 890, 900, 908, 967, 994]}}, "density_of_states": {"bin_width_cm-1": 50, "percent_of_modes": [5, 14, 21, 10, 0, 0, 4, 14, 7, 0, 0, 0, 0, 0, 0, 0, 0, 9, 5, 6], "percent_imaginary": 4.6}, "mean_frequency_cm-1": null, "zero_point_energy_meV_per_atom": null, "vibrational_entropy_J_per_K_mol_atoms": null, "isochoric_heat_capacity_J_per_K_mol_atoms": null}, "ground_state": {"method": "r²SCAN", "program": "our DFT code", "energy_above_hull_meV_per_atom": 0, "magnetic_order": "none"}, "notes_on_the_results": {"notes": ["There are imaginary modes at 4 of the 4 wavevectors that were calculated. The lowest calculated mode is 47i cm⁻¹ at q = (1/2, 0, 1/2). It has 69% of its kinetic energy on Pb and 29% on O, and moves the atoms mostly along c. O moves furthest. So the crystal would distort at 0 K, unless zero-point motion prevents it. Heat can make such a structure stable, which harmonic phonons can't show.", "The sums over the modes don't count as values, since they need every mode to be real. With every imaginary mode, which is 4.6% of all, taken as a real one of the same size, the sums over the zone give a mean frequency of 343 cm⁻¹, a zero-point energy of 63.8 meV per atom, and at 298 K an entropy of 28.1 and a heat capacity of 19.2 J/(K·mol of atoms). The lowest gap in the spectrum runs from 227 to 338 cm⁻¹."]}, "run_times": {"this_property": ["Our DFT code, r²SCAN single point (13 atoms, 128 k-points): 12 s on 4 vCPUs (AMD EPYC).", "Our DFT code, r²SCAN single point, 44 runs: from 9 s (13 atoms, 128 k-points) to 23 s (26 atoms, 64 k-points) on 16 vCPUs, summing to 13 min.", "Our DFT code, r²SCAN DFPT permittivity and Born charges with their ground state (13 atoms, 108 k-points, further k-points of its own for the field's response): 14 s on 16 vCPUs (AMD EPYC).", "phonopy, phonon spectrum and thermal properties from given force constants (13 atoms): 4 s on 4 vCPUs (AMD EPYC).", "phonopy, phonon density of states from given force constants (13 atoms): 3 s on 4 vCPUs (AMD EPYC).", "phonopy, phonon dispersion from given force constants (13 atoms): 2 s on 4 vCPUs (AMD EPYC).", "Together these used 3.4 vCPU-hours."]}}